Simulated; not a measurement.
{"guest": "Si", "face": "NbSi₂(10-12)", "about": "Si in place of Nb, from the face inwards. That bears on whether it gathers at the face of a growing film of NbSi2, or is buried in it. The face was cut from the crystal with a = 4.81, c = 6.61 Å, with Si outermost.", "method": "Plane-wave PAW DFT in VASP 6.6.1, with its usual datasets at 450 eV. rev-vdW-DF2 made the structures, from the proposals of the learned potential PET-MAD. RPBE, BEEF-vdW and r²SCAN+rVV10 are single points on those, with all lengths scaled to each one's own lattice. The face is an ideal one, in a small cell with no other defect, and energies are electronic unless they say otherwise. The slab is Nb24Si52, 10.2 Å thick with its lowest 24 atoms held, in a cell of 1.02 nm² by 23.9 Å. Its k-mesh is 2×2 shifted for structures and 4×3 shifted for energies, which are extrapolated from a Gaussian smearing of 0.2 eV, and have a dipole correction. The slab's runs have no spin, and each state was tested for a magnet from one start in rev-vdW-DF2. As the clean slab relaxed, an atom moved by 0.39 Å from the ideal cut. Against rev-vdW-DF2's, lengths are +0.5% in RPBE, +0.0% in BEEF-vdW, -0.4% in r²SCAN+rVV10. The guest is counted from solid Si, and the atom that it replaces from solid Nb, which needn't be in equilibrium with this compound.", "search": "One Nb atom was replaced in each of 4 of its planes. At each site, PET-MAD relaxed 32 starts up to 1.5 Å off the site, and DFT the lowest one or two that stayed within 2.4 Å of it and left the other atoms on theirs. Any structure in which whole planes of the film had slid was set aside, even if lower, since these values are for the unfaulted film. The guest may be lower between the atoms, on top of the face, or where a neighbour has filled the site, none of which is sought here, and nor is any barrier.", "known_errors": ["Our check against measurements, mostly quoted ones, had only lone atoms in pure metals, with no halogen and only two on a lattice site. It added the interstitials' zero-point energies. For the deepest H's energy against the enthalpy of solution in the bulk, in 14 cases (H), rev-vdW-DF2 was off by a mean 0.11 eV (24% of their mean size), and by 21% in the changes between them, which met our mark. The first figure is 42% in RPBE, 52% in BEEF-vdW and 23% in r²SCAN+rVV10. For the face's state against the deepest, beside the enthalpy of segregation, in 15 cases (C, S, Si and H), rev-vdW-DF2 was off by a mean 0.29 eV (23% of their mean size), and by 56% in the changes between them, which missed our mark. The first figure is 25% in RPBE, 25% in BEEF-vdW and 30% in r²SCAN+rVV10. Those on a lattice site were off by 0.70 eV (50%) and 0.75 eV (79%), against measurements that we had marked beforehand as weak.", "In random samples, the differences between a case's states and tops moved by a mean 0.01 eV (1% of their mean size) and at most 0.10 eV, in 174 cases, with two more k-points each way in rev-vdW-DF2. Lone atoms' formation energies then moved by a mean 0.01 eV (1% of their mean size) and at most 0.14 eV, in 171 cases. The Bader charges' grid wasn't tested.", "Our DFT code, a second code with its own datasets, differed on the energies between states and tops by a mean 0.02 eV (1% of their mean size) and at most 0.14 eV, in 122 cases, and in r²SCAN+rVV10 by a mean 0.02 eV (1% of their mean size) and at most 0.15 eV, in 122 cases. It didn't repeat the formation energies.", "On lattice sites, a larger slab moved those differences in rev-vdW-DF2 by a mean 0.11 eV (13% of their mean size) and at most 0.53 eV, in 18 cases, and the formation energies by a mean 0.09 eV (5% of their mean size) and at most 0.59 eV, in 20 cases.", "Between the atoms, a larger slab moved those differences in rev-vdW-DF2 by a mean 0.08 eV (4% of their mean size) and at most 0.37 eV, in 9 cases, and the formation energies by a mean 0.05 eV (4% of their mean size) and at most 0.20 eV, in 9 cases.", "With three times the starts, on the same potential, 1 of 119 states and 1 of 15 tops were new or over 0.05 eV lower."], "sites": [{"site_under_the_outermost_atoms_Å": 0.7, "the_guest_lies": "in the site", "formation_energy_eV": {"rev-vdW-DF2": 2.52, "RPBE": 2.5, "BEEF-vdW": 2.51, "r²SCAN+rVV10": 2.73, "range": "0.23 eV, 9% of their mean size", "signs": "agree"}, "energy_over_that_at_4.1_Å_eV": {"rev-vdW-DF2": -1.45, "RPBE": -1.46, "BEEF-vdW": -1.59, "r²SCAN+rVV10": -1.71, "range": "0.26 eV, 17% of their mean size", "signs": "agree"}, "in_rev-vdW-DF2": {"move_off_the_site_Å": 0.48, "height_over_the_clean_face's_outermost_atoms_Å": -0.82, "nearest_neighbours_Å": {"Si": [2.51, 2.56, 2.56, 2.56, 2.59, 2.75, 2.83], "Nb": [2.91]}, "bader_charge_e": -0.01, "largest_move_of_a_film_atom_Å": 0.95, "it_and_its_neighbours_Å": "Si 0.00 0.00 -0.82; Si 2.12 -1.08 -0.01; Si 0.76 -2.15 -1.98; Si -2.36 -0.84 -0.32; Si 0.73 2.41 -0.38; Si 2.28 0.99 -1.57; Si -0.51 2.09 -2.54; Si -1.68 -1.00 -2.85; Nb 0.75 0.11 -3.62"}}, {"site_under_the_outermost_atoms_Å": 1.2, "the_guest_lies": "beside or over the vacancy, rather than in it", "formation_energy_eV": {"rev-vdW-DF2": 2.39, "RPBE": 2.49, "BEEF-vdW": 2.51, "r²SCAN+rVV10": 2.75, "range": "0.36 eV, 14% of their mean size", "signs": "agree"}, "energy_over_that_at_4.1_Å_eV": {"rev-vdW-DF2": -1.58, "RPBE": -1.48, "BEEF-vdW": -1.59, "r²SCAN+rVV10": -1.69, "range": "0.21 eV, 13% of their mean size", "signs": "agree"}, "in_rev-vdW-DF2": {"move_off_the_site_Å": 2.06, "height_over_the_clean_face's_outermost_atoms_Å": 0.02, "nearest_neighbours_Å": {"Si": [2.29, 2.55, 2.64], "Nb": [2.56]}, "bader_charge_e": -0.11, "largest_move_of_a_film_atom_Å": 1.12, "it_and_its_neighbours_Å": "Si 0.00 0.00 0.02; Si -2.17 0.63 -0.35; Si -0.83 -0.22 -2.39; Nb 1.53 -1.40 -1.48; Si -0.94 -2.36 -0.68"}}, {"site_under_the_outermost_atoms_Å": 3.3, "the_guest_lies": "in the site", "formation_energy_eV": {"rev-vdW-DF2": 3.5, "RPBE": 3.48, "BEEF-vdW": 3.59, "r²SCAN+rVV10": 3.88, "range": "0.40 eV, 11% of their mean size", "signs": "agree"}, "energy_over_that_at_4.1_Å_eV": {"rev-vdW-DF2": -0.48, "RPBE": -0.48, "BEEF-vdW": -0.51, "r²SCAN+rVV10": -0.55, "range": "0.07 eV, 14% of their mean size", "signs": "agree"}, "in_rev-vdW-DF2": {"move_off_the_site_Å": 0.79, "height_over_the_clean_face's_outermost_atoms_Å": -3.15, "nearest_neighbours_Å": {"Si": [2.41, 2.42, 2.46, 2.48, 2.78, 2.83, 2.9], "Nb": [2.74, 2.79]}, "bader_charge_e": -0.19, "largest_move_of_a_film_atom_Å": 0.35, "it_and_its_neighbours_Å": "Si 0.00 0.00 -3.15; Si -2.03 -0.97 -2.29; Si 0.84 0.52 -0.94; Si -0.44 -0.50 -5.51; Si -1.74 1.47 -4.15; Nb -0.49 -2.63 -3.71; Si 0.69 -1.95 -1.29; Nb -1.69 1.56 -1.56; Si 1.88 -1.56 -4.57; Si 0.79 2.66 -2.33"}}, {"site_under_the_outermost_atoms_Å": 4.1, "the_guest_lies": "in the site", "formation_energy_eV": {"rev-vdW-DF2": 3.98, "RPBE": 3.96, "BEEF-vdW": 4.1, "r²SCAN+rVV10": 4.43, "range": "0.47 eV, 11% of their mean size", "signs": "agree"}, "in_rev-vdW-DF2": {"move_off_the_site_Å": 0.77, "height_over_the_clean_face's_outermost_atoms_Å": -3.83, "nearest_neighbours_Å": {"Si": [2.42, 2.52, 2.58, 2.6, 2.69, 2.78, 2.94], "Nb": [2.65, 2.87]}, "bader_charge_e": -0.13, "largest_move_of_a_film_atom_Å": 0.35, "it_and_its_neighbours_Å": "Si 0.00 0.00 -3.83; Si 2.15 -0.90 -3.15; Si -0.69 -2.11 -5.01; Si 0.55 2.34 -2.88; Si 1.80 1.44 -5.02; Nb 0.66 0.12 -1.26; Si -0.52 -1.99 -2.09; Si -1.73 1.23 -2.03; Nb 1.77 -1.07 -5.81; Si -0.65 0.00 -6.70"}}], "doubts": ["Some of these results are doubtful; see the notes after them."], "notes_on_the_results": {"doubts": ["The state at 0.7 Å isn't the lowest that was found. A structure with one of the film's atoms moved by over 1.5 Å lies 0.29 eV lower, in rev-vdW-DF2 on the structures' mesh, and such structures weren't sought for themselves."]}, "run_times": ["rev-vdW-DF2 single points on a crystal at several volumes in VASP, 3 runs (1 to 9 atoms): 382 to 774 s each on 16 vCPUs (AMD EPYC).", "RPBE single points on a crystal at several volumes in VASP, 3 runs (1 to 9 atoms): 23 to 153 s each on 16 vCPUs (AMD EPYC, Intel Xeon).", "BEEF-vdW single points on a crystal at several volumes in VASP, 3 runs (1 to 9 atoms): 380 to 795 s each on 16 vCPUs (AMD EPYC).", "r²SCAN+rVV10 single points on a crystal at several volumes in VASP, 3 runs (1 to 9 atoms): 96 to 637 s each on 16 vCPUs (AMD EPYC).", "a search with the learned potential PET-MAD, 5 runs (76 atoms): 49 to 95 s each on 16 vCPUs (AMD EPYC, Intel Xeon).", "rev-vdW-DF2 relaxation of a slab in VASP, with the learned potential PET-MAD choosing the steps, 11 runs (76 atoms): 478 to 1,021 s each on 16 vCPUs (AMD EPYC, Intel Xeon).", "rev-vdW-DF2 single point on a slab in VASP, with Bader's charges by critic2, 6 runs (76 atoms): 550 to 941 s each on 16 vCPUs (AMD EPYC, Intel Xeon).", "RPBE, BEEF-vdW and r²SCAN+rVV10 single points on a slab in VASP, 5 runs (76 atoms): 3,009 to 5,394 s each on 16 vCPUs (AMD EPYC, Intel Xeon).", "rev-vdW-DF2 test for spin in VASP, 5 runs (76 atoms): 695 to 3,955 s each on 16 vCPUs (AMD EPYC)."]}